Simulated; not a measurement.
{"formula": "RbMgF3", "space_group": "P6_3/mmc", "property": "point defect", "of": {"defect": "Mg vacancy", "site": ["Mg", "4f", "1/3", "2/3", 0.6528]}, "method": {"name": "r²SCAN supercell at one k-point, searched from several starting structures in PBEsol, corrected for its size, and set against HSE06's band edges", "program": "VASP 6.6.1, with our DFT code for the band edges and the permittivity, and pydefect 0.10.1 for the correction"}, "notes": ["Only the nearest neighbours are listed, so longer bonds may be left out.", "The remaining notes are on the crystal's structure and ground state.", "The gap of a halide in r²SCAN is typically 25 to 35% too narrow, by our tests."], "caution": "Some of these results are doubtful; see the notes after them.", "structure": {"cell": {"a": 5.827, "c": 14.191}, "sites": [["Rb", "2b", 0, 0, 0.25], ["Rb", "4f", "1/3", "2/3", 0.0977], ["Mg", "2a", 0, 0, 0], ["Mg", "4f", "1/3", "2/3", 0.6528], ["F", "6h", 0.5202, 0.0404, 0.25], ["F", "12k", 0.1659, 0.3318, 0.5797]], "relaxed_in": "r²SCAN", "starting_structure": "a calculated one from the Materials Project"}, "values": {"stable_charges": null, "transition_levels": null, "formation_energy_with_fermi_level_at_valence_band_top_eV": null, "formation_energy_with_fermi_level_in_mid_gap_eV": null}, "ground_state": {"method": "r²SCAN", "program": "our DFT code", "energy_above_hull_meV_per_atom": 0, "magnetic_order": "none"}, "notes_on_the_results": {"notes": ["Charges from +2 to −2 were calculated, in a supercell of 90 atoms whose images lie 10.1 Å apart. There, at one mean-value k-point, away from Γ, VASP relaxed 28 defect structures with PBEsol, and then, with r²SCAN, the best at each charge that the defect held. A relaxation stops, often at its first step in the second functional, once it is predicted to gain under 4 meV more in the first or 8 meV in the second, and that gain is counted. One that runs out of steps may have up to 50 meV left. The size correction (after Kumagai and Oba) uses a static permittivity of 5.6 to 6.0 by axis. Of two sites it is on the one that is lowest at a charge of −2, by 0.34 eV in PBEsol. Its other charges were started only there, and on another site its levels may differ.", "The band edges are HSE06's, by our DFT code, 9.3 eV apart. Aligned by the mean electrostatic potential, HSE06's valence-band top lies 1.10 eV below r²SCAN's, and its conduction-band bottom 0.19 eV above r²SCAN's, whose gap is 8.00 eV with the supercell's settings. Unless it is said below, a deep level stays put while those edges move, so its depth changes by that edge's shift.", "The defect's levels aren't settled, since at a charge of +1 and 0 a run didn't finish or didn't settle.", "The study goes on without counting those runs of the defect, so none of the numbers below is settled. As the Fermi level rises through the gap, the defect's charge goes from +1 to −1, then −2. (+1/−1) isn't settled: it comes out 0.31 eV above the valence-band top and 8.99 eV below the conduction-band bottom, but would move towards the trapped hole's level by as much as that one is too deep, divided by its change of charge. The crossing (+1/−2) doesn't depend on that, and lies 1.55 eV above the valence-band top. (−1/−2) lies 4.02 eV above the valence-band top and 5.28 eV below the conduction-band bottom: its hole traps itself on a pair of F that were 2.84 Å apart. That comes from the closed shell's own orbital, counted from the band edge, which avoids the self-interaction that spreads such a carrier. This level moves with that edge, so HSE06's shift is no part of its depth.", "At a charge of −2, its 6 nearest F (at first 1.98 to 2.02 Å away) move about 0.3 Å outwards. At a charge of +1, with one unpaired electron and 73% of the atoms' spin on three F, one F atom nearby moves 1.8 Å, into the empty site, and then has 2 F at 1.71 to 1.74 Å. At a charge of −1 the defect has the trapped hole. It is shared by two F, which close from 2.84 to 2.03 Å and hold 48% of its orbital each.", "Formation energy, not settled: −1.53 eV with the Fermi level in mid-gap (3.13 eV at the valence-band top and −10.83 eV at the conduction-band bottom), under the conditions of growth that favour the defect most, with a chemical potential, counted from the element at 0 K, of −9.57 eV for Mg, in equilibrium with F₂ gas at 1000 K and 1 bar and solid Rb₄Mg₃F₁₀ from Alexandria. Under the conditions that favour it least, it costs 9.57 eV more. Where the energy is below zero, the defect would form until it had moved the Fermi level.", "At a charge of −1 the defect can capture an electron from the conduction-band bottom, which frees 5.28 eV. Its luminescence isn't settled, since its levels aren't, so these numbers are only for information. The atoms then move, by 4.5 amu^½ Å in mass-weighted distance, and give 2.53 eV to phonons, so the emission peaks at 2.75 eV. Of that relaxation, 0.47 eV is the correction for the cell's size, mostly for the ions' polarisation beyond it. The motion and its forces are only those within the cell. By the forces that set off that motion, the phonons' mean energy is 51 meV, and so the Huang–Rhys factor is 49. That makes the band 0.85 eV wide at half its height in the cold, and 0.97 eV at 300 K. The two states' parabolas cross 0.75 eV up, which is the classical barrier to capture without light. Any error in HSE06's gap passes into these energies.", "At a charge of +1 and 0 at least one starting structure didn't settle, or rearranged the whole cell, and is left out. At a charge of 0 or above, the vacancy's holes can bond the anions around it in many ways. So further starting structures brought those anions together, or moved one towards the empty site. The most promising new structures, if any, were also relaxed in r²SCAN, and count where it finds them clearly lower. A still lower one isn't ruled out.", "Another form of this crystal is 4 meV per atom lower, so this one may be unstable to a distortion that this supercell can't hold."], "on_the_method": {"known_error": "This sort of defect wasn't checked systematically, but donors' levels deeper than 0.1 eV were 0.4 eV from measured ones on average, and anion vacancies' 0.6 eV; formation energies were 0.5 eV off for Schottky and Frenkel pairs, nearly all in halides, and a like calculation of neutral oxygen vacancies was 0.8 eV off."}}, "run_times": {"this_property": ["Our DFT code, r²SCAN single point (30 atoms, 32 k-points): 17 s on 4 vCPUs (AMD EPYC).", "Our DFT code, HSE06 single point (30 atoms, 32 k-points): 97 s on 16 vCPUs (AMD EPYC).", "Our DFT code, r²SCAN single point with band energies (30 atoms, 50 k-points, bands at 4 k-points): 20 s on 4 vCPUs (AMD EPYC).", "Our DFT code, r²SCAN DFPT Γ-point phonons, permittivity and Born charges with their ground state (30 atoms, 32 k-points, further k-points of its own for the field's response): 47 s on 16 vCPUs (AMD EPYC).", "pydefect, finite-size charge corrections, 28 runs: 2 to 3 s each on 4 vCPUs, summing to 66 s.", "Its runs, timed or not, include those on the perfect crystal, and any on an element, but not those behind its hull of competing phases."]}}